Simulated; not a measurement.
{"formula": "Hf3Zr2As2", "space_group": "C2/m", "property": "orbital make-up of the electronic states", "method": {"name": "r²SCAN, with Löwdin's projections of the states", "program": "our DFT code", "known_error": "In our tests on 61 crystals, our DFT code and VASP agreed within 0.05 eV on a centre and 1 point on a share nine times in ten, but another choice of orbitals often changes a share by 10 to 60% of itself, and typically moves a centre by 0.1 eV, or by 0.3 for an early metal's d and 0.7 for a metal's p."}, "notes": ["Our DFT code projects the states on free atoms' orbitals, made orthogonal by Löwdin's method, and our own script averages over energy, so counts and shares are approximate.", "A shell's centre is the mean energy of the middle 80% of its filled states, over all its element's atoms, and its marks are the means around their 10% and 90% points. Its count includes its share of the bonds, so a formally empty shell has one too.", "Energies are from the Fermi level, and states are counted down to −17 eV. A shell may have gaps between its marks, so its centre is a mean and needn't be a level. Weight in a distant band can pull a mark far out, and the centre too.", "Densities of states are of both spins, and are converged to about 5%, except beside narrow peaks and in dips. Those at the Fermi level are averaged over about 0.1 eV, so beside a steep edge they take in its tail.", "The rest of the states lies in shells that aren't named, such as most elements' outer s, or in no orbital, as between the atoms. Most metals' empty p shells aren't projected on, so their neighbours' counts and shares take in part of that weight.", "These states are calculated without spin–orbit coupling, which would split Hf 5d."], "values": {"filled_shells": {"Hf 5d": {"electrons_per_atom": 3.2, "centre_eV": -2.05, "lower_mark_eV": -6.3, "upper_mark_eV": -0.4}, "Zr 4d": {"electrons_per_atom": 3.1, "centre_eV": -1.77, "lower_mark_eV": -5.2, "upper_mark_eV": -0.4}, "As 4s": {"electrons_per_atom": 1.4, "centre_eV": -12.18, "lower_mark_eV": -12.8, "upper_mark_eV": -9.8}, "As 4p": {"electrons_per_atom": 3.7, "centre_eV": -4.35, "lower_mark_eV": -5.9, "upper_mark_eV": -2.4}}, "states_at_the_fermi_level_per_eV_per_atom": 0.71, "mean_states_per_eV_per_atom_in_ranges_from_the_fermi_level": {"−1.5 to 0 eV": 0.86, "−0.3 to 0 eV": 0.56, "0 to 0.3 eV": 0.7, "0 to 1.5 eV": 0.66}, "shares_at_the_fermi_level_percent": {"Hf 5d": 51, "Zr 4d": 36, "As 4p": 4, "As 4s": 1, "the rest": 9}, "states_at_the_fermi_level_per_eV_per_atom_of_its_element": {"Hf 5d": 0.85, "Zr 4d": 0.89, "As 4s": 0.014, "As 4p": 0.11}}, "structure": {"cell": {"a": 10.594, "b": 3.747, "c": 7.543, "beta": 109.4}, "sites": [["Hf", "2a", 0, 0, 0], ["Hf", "4i", 0.1246, 0, 0.4528], ["Zr", "4i", 0.3572, 0, 0.1945], ["As", "4i", 0.3366, 0, 0.7911]], "relaxed_in": "r²SCAN", "starting_structure": "a calculated one from the Alexandria database"}, "ground_state": {"method": "r²SCAN", "program": "our DFT code", "energy_above_hull_meV_per_atom": 95, "magnetic_order": "none"}, "notes_on_the_results": {"notes": ["Within 1.5 eV of the Fermi level the density of states, per eV and atom and averaged over about 0.1 eV, is highest (1.17) at −1.15 eV. It stays above half of that from −2.23 to −0.23 eV, which reaches beyond those 1.5 eV. Within 1.5 eV of the Fermi level it is lowest (0.50) at −0.15 eV."]}, "run_times": {"this_property": ["Our DFT code, r²SCAN single point with density of states (7 atoms, 500 k-points, 3,249-point k-mesh for the density of states): 36 s on 16 vCPUs (AMD EPYC)."]}}